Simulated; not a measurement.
{"formula": "YCoRu2C", "space_group": "P4/mmm", "property": "Bader charges", "method": {"name": "r²SCAN, with Bader's analysis of the density", "program": "our DFT code", "known_error": "In our tests on over 100 crystals, our DFT code's and VASP's mean charges of an element differed by 0.01 e in the median, and by about 0.3 e at most, in perchlorates, where our DFT code's match a calculation with all the electrons."}, "notes": ["A Bader charge is not an oxidation state: in a salt it's usually smaller, and in an alloy it also counts how the atoms share the space.", "Our own script averages the atoms' charges, and gives any maximum of the density on a bond between two like atoms of a non-metal or metalloid to those atoms.", "Electrons between the atoms, as in an electride, count as an atom's unless the density has a maximum there.", "The remaining notes are on the crystal's structure and ground state.", "r²SCAN puts the magnetic metals Cr, Fe and Co too low in energy beside many of their compounds, so one that has been made can seem unstable, most of all where that element is among its competing phases.", "r²SCAN can give a metal moments that are too large, or that the real one lacks, and can choose the wrong order."], "values": {"mean_charges_e": {"Y": 1.63, "Co": 0.18, "Ru": -0.33, "C": -1.15}, "mean_basin_volumes_Å3": {"Y": 12.9, "Co": 12.2, "Ru": 17.1, "C": 8.5}}, "structure": {"cell": {"a": 4.161, "c": 3.918}, "sites": [["Y", "1a", 0, 0, 0], ["Co", "1c", 0.5, 0.5, 0], ["Ru", "2e", 0, 0.5, 0.5], ["C", "1d", 0.5, 0.5, 0.5]], "relaxed_in": "r²SCAN", "starting_structure": "a calculated one from the Alexandria database"}, "ground_state": {"method": "r²SCAN", "program": "our DFT code", "energy_above_hull_meV_per_atom": 74, "magnetic_order": "antiferromagnetic"}, "run_times": {"this_property": ["Our DFT code, r²SCAN single point with Bader charges (10 atoms, 648 k-points, spin-polarised): 2.2 min on 4 vCPUs (Intel Xeon)."]}}